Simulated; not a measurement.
{"formula": "Ca2HgAs2", "space_group": "Cmc2_1", "property": "refractive index and optical absorption", "method": {"name": "r²SCAN+rVV10 by independent particles, moved to HSE06's gap, without excitons, local fields, phonons or spin–orbit coupling", "program": "dft", "known_error": "In our tests on 54 crystals with direct gaps over 1.2 eV, it missed the refractive index measured below the gap by 3% on average, while Abbe numbers were about a quarter too high, and absorption near the edge was often only half the measured."}, "notes": ["If p, d or f levels of Hg form a band edge, spin–orbit coupling mixes them, which can shrink the spread between polarisations.", "The remaining notes are on the crystal's structure and ground state.", "Without spin–orbit coupling, a narrow gap in r²SCAN+rVV10 of a compound of Sb, Te, Hg or Tl can be too wide as well as too narrow."], "caution": "Some of these results are doubtful; see the notes after them.", "values": {"refractive_index_at_long_wavelengths": 3.32, "electronic_permittivity": 11.0, "refractive_index_at_589_nm": 3.94, "refractive_index_at_589_nm_by_polarisation": {"along a": 4.08, "along b": 4.0, "along c": 3.76}, "birefringence_at_long_wavelengths": 0.218, "birefringence_at_589_nm": 0.324, "abbe_number": null, "onset_of_direct_absorption_at_1_per_μm_eV": 1.16, "onset_above_band_gap_eV": 0.23, "onset_of_direct_absorption_at_10_per_μm_eV": 1.95, "direct_absorption_at_589_nm_per_μm": 12, "efficiency_of_an_ideal_solar_cell_0.5_μm_thick_by_direct_absorption_percent": 25.4}, "structure": {"cell": {"a": 4.297, "b": 16.412, "c": 7.06}, "sites": [["Ca", "4a", 0, 0.0303, 0], ["Ca", "4a", 0, 0.1993, 0.3468], ["Hg", "4a", 0, 0.4007, 0.1673], ["As", "4a", 0, 0.1813, 0.7824], ["As", "4a", 0, 0.4335, 0.7853]], "relaxed_in": "r²SCAN+rVV10", "starting_structure": "a calculated one, made by putting other elements into a structure from the Materials Project or the Crystallography Open Database and relaxing it with the learned potential PET-OMat"}, "ground_state": {"method": "r²SCAN+rVV10", "program": "dft", "energy_above_hull_meV_per_atom": 0, "magnetic_order": "none"}, "notes_on_the_results": {"notes": ["Every transition is moved up by 0.28 eV, which makes the least direct gap 0.93 eV, as in HSE06. That is also its band gap.", "The transition across r²SCAN+rVV10's least direct gap, at Γ, is allowed: its Kane energy 2|p|²/m is 1.26 eV, as a mean over polarisations (3.8 along a, 0.00 along b and 0.00 along c).", "Some polarisation reaches 1 per μm at 1.00 eV, and at 1.21 eV all of them do, a spread of 0.20 eV. By axis, it is first reached at 1.00 eV along a, 1.21 eV along b and 1.13 eV along c.", "Up to 8 eV, the mean ε₂, smoothed by 0.1 eV, has a peak of 16 at 3.6 eV.", "Light of 589 nm lies above the direct gap, so the index there is the real part of a complex one, which we haven't tested and which can change fast with the wavelength. The mean index rises by 0.3170 from 656 to 486 nm, for an Abbe number of 9.3, which doesn't count, since the crystal absorbs at or near those wavelengths.", "Sunlight (AM1.5G) offers 51.9 mA/cm² above the band gap of 0.93 eV, of which a film 500 nm thick on a mirror, with no reflection at its front, absorbs 43.5. With only the radiative loss of a perfect absorber with that gap, a film's efficiency would be 25.4%.", "Spin–orbit coupling, which is left out, narrows the least direct gap by 0.05 eV, and may move the onsets by as much.", "The onsets share the error of HSE06's gap. In our tests on 27 semiconductors to which it gave under 1 eV, HSE06 missed the measured gap by 0.2 eV on average."]}, "run_times": {"this_property": ["HSE06 single point (10 atoms, 80 k-points): 28 s on 16 vCPUs (Intel Xeon).", "r²SCAN+rVV10 single point with independent-particle optics (10 atoms, 160 k-points, 80-point k-mesh for the optics, 136 bands, k·p interpolation between the k-points): 1.7 min on 4 vCPUs (Intel Xeon).", "r²SCAN+rVV10 single point with independent-particle optics (10 atoms, 160 k-points, 1 k-point for the optics, 36 empty bands): 77 s on 4 vCPUs (Intel Xeon).", "Together these used 19 vCPU-minutes."]}}